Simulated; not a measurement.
{"formula": "C6H19N4O7P", "space_group": "P2_1", "property": "refractive index and optical absorption", "method": {"name": "r²SCAN+rVV10 by independent particles, moved to HSE06's gap, without excitons, local fields, phonons or spin–orbit coupling", "program": "dft", "known_error": "In our tests on three crystals of molecules or rare-gas atoms the refractive index was 6 to 9% too high, partly because their relaxed cells are denser than the measured ones."}, "notes": ["Local fields, which are strong in a molecule or a molecular ion, would lower the index most along its bonds, and can halve the birefringence, though they hardly changed a carbonate's.", "The onsets rest on HSE06's gap, which is too narrow in such crystals, and leave out excitons, which lower a real edge and so take back much of that error, or reverse it. In our two tests, that gap lay 0.3 and 0.4 eV above the measured edge of absorption.", "The remaining notes are on the crystal's structure and ground state.", "In a crystal of molecules, the gap in r²SCAN+rVV10 was typically 35 to 45% narrower than by G₀W₀ in our tests."], "structure": {"cell": {"a": 7.228, "b": 7.913, "c": 10.439, "beta": 97.53}, "sites": [["C", "2a", 0.0576, 0, 0.4598], ["C", "2a", 0.1175, 0.8129, 0.274], ["C", "2a", 0.1649, 0.6692, 0.6904], ["C", "2a", 0.1983, 0.8885, 0.4031], ["C", "2a", 0.2617, 0.714, 0.2099], ["C", "2a", 0.305, 0.5426, 0.2745], ["H", "2a", 0.0023, 0.2314, 0.7158], ["H", "2a", 0.0687, 0.6156, 0.058], ["H", "2a", 0.0656, 0.9145, 0.2077], ["H", "2a", 0.0655, 0.427, 0.5255], ["H", "2a", 0.0782, 0.8757, 0.7854], ["H", "2a", 0.1044, 0.2294, 0.3668], ["H", "2a", 0.1196, 0.0485, 0.5536], ["H", "2a", 0.1635, 0.8055, 0.0282], ["H", "2a", 0.2461, 0.7898, 0.4729], ["H", "2a", 0.2915, 0.2653, 0.1894], ["H", "2a", 0.2942, 0.6265, 0.0292], ["H", "2a", 0.3027, 0.4638, 0.6221], ["H", "2a", 0.3206, 0.9655, 0.3907], ["H", "2a", 0.3172, 0.8372, 0.8106], ["H", "2a", 0.3859, 0.3742, 0.959], ["H", "2a", 0.3916, 0.786, 0.2142], ["H", "2a", 0.4085, 0.3522, 0.46], ["H", "2a", 0.4313, 0.5951, 0.736], ["H", "2a", 0.4297, 0.2, 0.5611], ["P", "2a", 0.3184, 0.1162, 0.0101], ["O", "2a", 0.1381, 0.0195, 0.9882], ["O", "2a", 0.1931, 0.4233, 0.2377], ["O", "2a", 0.2904, 0.2847, 0.9301], ["O", "2a", 0.3434, 0.2848, 0.5189], ["O", "2a", 0.3676, 0.1706, 0.1578], ["O", "2a", 0.4427, 0.5308, 0.3599], ["O", "2a", 0.4867, 0.0183, 0.9788], ["N", "2a", -0.0028, 0.6432, 0.6238], ["N", "2a", 0.1912, 0.6877, 0.0713], ["N", "2a", 0.1883, 0.8023, 0.7702], ["N", "2a", 0.3095, 0.5696, 0.6788]], "relaxed_in": "r²SCAN+rVV10", "starting_structure": "a measured one from the Crystallography Open Database"}, "values": {"refractive_index_at_long_wavelengths": 1.58, "electronic_permittivity": 2.51, "refractive_index_at_589_nm": 1.6, "refractive_index_at_589_nm_by_polarisation": {"at 24° from c": 1.54, "along b": 1.6, "at 31° from a": 1.64}, "birefringence_at_long_wavelengths": 0.099, "birefringence_at_589_nm": 0.105, "abbe_number": 65, "onset_of_direct_absorption_at_1_per_μm_eV": 6.86, "onset_above_band_gap_eV": 0.05, "onset_of_direct_absorption_at_10_per_μm_eV": 7.36, "direct_absorption_at_589_nm_per_μm": 0, "efficiency_of_an_ideal_solar_cell_0.5_μm_thick_by_direct_absorption_percent": 0.0}, "ground_state": {"method": "r²SCAN+rVV10", "program": "dft", "energy_above_hull_meV_per_atom": 80, "magnetic_order": "none"}, "notes_on_the_results": {"notes": ["Every transition is moved up by 1.20 eV, which makes the least direct gap 6.83 eV, as in HSE06. That is also its band gap, to within 0.02 eV.", "The transition across r²SCAN+rVV10's least direct gap, at Γ, is forbidden or nearly so: its Kane energy 2|p|²/m is under 0.01 eV. The first transition at that point whose mean Kane energy is 1 eV or more lies 0.74 eV higher.", "The polarisations' onsets lie close together: their spread, from where one reaches 1 per μm to where all do, is 0.07 eV.", "Up to 14 eV, the mean ε₂, smoothed by 0.1 eV, has peaks of 2.3 at 7.5 eV and 2.7 at 7.8 eV."]}, "run_times": {"this_property": ["HSE06 single point with band energies (74 atoms, 12 k-points, bands at 7 k-points): 91 s on 16 vCPUs (Intel Xeon).", "r²SCAN+rVV10 single point with independent-particle optics (74 atoms, 36 k-points, 277 bands, k·p interpolation between the k-points): 2.1 min on 16 vCPUs (Intel Xeon).", "r²SCAN+rVV10 single point with independent-particle optics (74 atoms, 36 k-points, 1 k-point for the optics, 119 empty bands): 36 s on 16 vCPUs (AMD EPYC).", "Together these used 67 vCPU-minutes."]}}